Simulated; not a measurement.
{"pair": "Ni–Au", "atomic_numbers": [28, 79], "series": ["Short-range repulsion between Ni and another atom", "Short-range repulsion between Au and another atom"], "about": "The energy of two neutral atoms as they're pushed together, over that of the separate atoms in the same method. It sets how an ion scatters and slows in plasma etching, sputtering and implantation. Each value is that of the lowest electronic state found with the nuclei at rest. A real collision can be too fast to stay in that state, and can eject electrons, and in a solid the neighbours change the last few eV.", "method": "All-electron calculations in PySCF, spin-unrestricted, with scalar relativity (spin-free X2C), Gaussian nuclei, density fitting and no spin–orbit coupling. The basis is Dyall's uncontracted all-electron triple-zeta one, to which we added even-tempered diffuse functions, and d and f functions in its gaps. It has no counterpoise correction. Of the functionals, r²SCAN is the main one, and only ωB97M-V has a term for dispersion.", "search": "At each distance r²SCAN searched the spins and the numbers of filled σ, π, δ and φ orbitals, in the like double-zeta basis, with real orbitals and the symmetry C2v. It moved one electron at a time, tried the neighbouring distances' configurations and orbitals, and tried opposite spins on the two atoms. The other methods ranked up to twelve of its configurations within 2 eV of its lowest, in that basis. Its own lowest few and each of theirs were then run in the triple-zeta basis, where each method gives its lowest. They all start from r²SCAN's orbitals, so they can miss a state that it puts higher or lacks, as where Hartree–Fock would part the two spins further, or slide into another of the same symmetry. No solution's stability was tested, so one may be a saddle point, and too high. For each free atom, up to eight within 2 eV were run in every method. A d-block atom was also run from every high-spin filling of its s and d orbitals, and of their hybrids. Under about 100 eV, Hartree–Fock then made a like search of its own for the pair, and gives the lower of its two results. MP2 and CCSD(T) weren't run on that search's states.", "correlated_methods": "CCSD(T) is unrestricted MP2 in the triple-zeta basis, plus the difference between CCSD(T) and MP2 in the double-zeta one, without its highest empty orbitals. For the pair it's the lowest over the configurations that are lowest in r²SCAN, ωB97M-V or MP2. A run with an amplitude over 0.6 has broken down, and isn't counted, for the pair or for an atom. CCSD(T) also needs the same Hartree–Fock determinant in both bases. So under 100 eV it isn't given where a jump in the difference between their MP2 correlation energies suggests otherwise, as at about 0.2% of points. MP2 and CCSD(T) correlate the outer 21 of the 107 electrons, and are given only at distances where a gap still lies between those and the rest. In MP2 tests of four heavy pairs that freeze shallow shells, that raised the repulsion by up to 4% at 20 to 110 eV, and by up to 16% at a few eV.", "formulas": "ZBL, Kr–C and Molière aren't calculations of this pair. They're the general screened Coulomb formulas that simulators of sputtering and implantation use, with the last two on Firsov's screening length, as in SDTrimSP's manual (Mutzke et al., report IPP 2019-02).", "numerical_checks": "A sample of 89 pairs was searched again, about twice as widely. Atoms with open d shells are the hardest to search, and there is one such atom in 39 of those pairs, and two in 14. Of the sample's 1845 distances, the second search was over 0.05 eV lower at 5 (at worst by 0.08 eV, for Mg–La at 2.2 Å, or 4% of its energy of 2.11 eV), and the first at 4 (at worst by 0.12 eV, for Br–Zr at 2 Å, or 7.1% of its energy of -1.67 eV). At 24 test geometries of 12 pairs, a much finer grid, exact integrals on the same density, and dropping fewer nearly dependent functions each moved r²SCAN's repulsion by at most 0.004 eV, and at most 0.7%.", "lab_check": "This sort of pair hasn't been checked against measurements, which we have only for pairs of noble gases. Pairs of noble gases missed our check against 26 curves of 14 pairs, which were fitted to the scattering of fast beams between 1954 and 1974, and mostly come from one review (Leonas, Sov. Phys. Usp. 15, 266 (1973)). At the middles of those curves, from 0.4 to 78 eV, r²SCAN's closest approach is off by a mean 5.4% (the mark was 5%, the signed mean is +3.7% and the worst 13%), CCSD(T)'s by 5.4% and the ZBL formula's by 9.7%. In its changes between pairs, of a mean 0.61 Å, r²SCAN is off by 21% (the mark was a third), with the right sign in 219 of the 222 over 0.1 Å.", "doubts": ["Some of these results are doubtful; see the notes after them."], "free_atoms_in_r²SCAN": {"Ni": {"spin": 2, "highest_filled_level_eV": -5.01}, "Au": {"spin": 1, "highest_filled_level_eV": -6.33}}, "energies_eV": [{"distance_Å": 0.35, "r²SCAN": 7800.0, "LDA": 7782.5, "PBE0": 7795.0, "ωB97M-V": 7799.2, "Hartree–Fock": 7801.8, "ZBL": 8583.0, "Kr–C": 7810.8, "Molière": 8831.0}, {"distance_Å": 0.4, "r²SCAN": 5296.3, "LDA": 5282.6, "PBE0": 5292.7, "ωB97M-V": 5296.1, "Hartree–Fock": 5297.5, "ZBL": 5924.7, "Kr–C": 5348.2, "Molière": 6323.7}, {"distance_Å": 0.45, "r²SCAN": 3725.7, "LDA": 3714.4, "PBE0": 3723.0, "ωB97M-V": 3726.0, "Hartree–Fock": 3727.4, "ZBL": 4205.0, "Kr–C": 3760.3, "Molière": 4625.4}, {"distance_Å": 0.5, "r²SCAN": 2684.0, "LDA": 2674.4, "PBE0": 2682.2, "ωB97M-V": 2684.8, "Hartree–Fock": 2687.0, "ZBL": 3052.5, "Kr–C": 2702.5, "Molière": 3436.3}, {"distance_Å": 0.6, "r²SCAN": 1421.7, "LDA": 1415.0, "PBE0": 1420.8, "ωB97M-V": 1422.9, "Hartree–Fock": 1424.6, "ZBL": 1695.3, "Kr–C": 1470.9, "Molière": 1960.4}, {"distance_Å": 0.7, "r²SCAN": 775.7, "LDA": 771.1, "PBE0": 775.3, "ωB97M-V": 776.9, "Hartree–Fock": 778.1, "ZBL": 992.4, "Kr–C": 844.3, "Molière": 1153.3}, {"distance_Å": 0.8, "r²SCAN": 445.5, "LDA": 441.8, "PBE0": 445.5, "ωB97M-V": 446.6, "Hartree–Fock": 448.7, "ZBL": 604.1, "Kr–C": 503.5, "Molière": 693.2}, {"distance_Å": 0.9, "r²SCAN": 267.3, "LDA": 264.0, "PBE0": 267.5, "ωB97M-V": 268.4, "Hartree–Fock": 271.9, "MP2": 268.0, "CCSD(T)": 268.6, "ZBL": 379.3, "Kr–C": 308.8, "Molière": 423.4}, {"distance_Å": 1.0, "r²SCAN": 164.9, "LDA": 161.9, "PBE0": 165.4, "ωB97M-V": 166.1, "Hartree–Fock": 170.7, "MP2": 165.0, "CCSD(T)": 166.2, "ZBL": 244.4, "Kr–C": 193.4, "Molière": 261.8}, {"distance_Å": 1.1, "r²SCAN": 103.2, "LDA": 100.5, "PBE0": 103.9, "ωB97M-V": 104.5, "Hartree–Fock": 109.3, "MP2": 103.6, "CCSD(T)": 104.7, "ZBL": 161.1, "Kr–C": 123.0, "Molière": 163.6}, {"distance_Å": 1.2, "r²SCAN": 64.85, "LDA": 62.4, "PBE0": 65.7, "ωB97M-V": 66.28, "Hartree–Fock": 71.62, "MP2": 64.79, "CCSD(T)": 66.23, "ZBL": 108.3, "Kr–C": 79.11, "Molière": 103.0}, {"distance_Å": 1.3, "r²SCAN": 40.52, "LDA": 38.3, "PBE0": 41.48, "ωB97M-V": 42.07, "Hartree–Fock": 47.54, "MP2": 40.69, "CCSD(T)": 41.88, "ZBL": 74.15, "Kr–C": 51.37, "Molière": 65.36}, {"distance_Å": 1.4, "r²SCAN": 24.89, "LDA": 22.87, "PBE0": 25.86, "ωB97M-V": 26.43, "Hartree–Fock": 31.24, "MP2": 24.83, "CCSD(T)": 26.13, "ZBL": 51.63, "Kr–C": 33.61, "Molière": 41.71}, {"distance_Å": 1.5, "r²SCAN": 14.8, "LDA": 12.94, "PBE0": 15.67, "ωB97M-V": 16.2, "Hartree–Fock": 20.17, "MP2": 15.03, "CCSD(T)": 15.89, "ZBL": 36.5, "Kr–C": 22.12, "Molière": 26.75}, {"distance_Å": 1.6, "r²SCAN": 8.24, "LDA": 6.566, "PBE0": 9.006, "ωB97M-V": 9.468, "Hartree–Fock": 12.91, "MP2": 8.449, "CCSD(T)": 9.161, "ZBL": 26.16, "Kr–C": 14.63, "Molière": 17.23}, {"distance_Å": 1.8, "r²SCAN": 1.261, "LDA": -0.051, "PBE0": 1.854, "ωB97M-V": 2.194, "Hartree–Fock": 4.969, "MP2": 1.296, "CCSD(T)": 1.926, "ZBL": 13.92, "Kr–C": 6.483, "Molière": 7.234}, {"distance_Å": 2.0, "r²SCAN": -1.449, "LDA": -2.504, "PBE0": -1.033, "ωB97M-V": -0.805, "Hartree–Fock": 1.433, "MP2": -1.552, "CCSD(T)": -0.974, "ZBL": 7.707, "Kr–C": 2.91, "Molière": 3.075}, {"distance_Å": 2.2, "r²SCAN": -2.362, "LDA": -3.174, "PBE0": -2.064, "ωB97M-V": -1.913, "Hartree–Fock": -0.012, "MP2": -2.469, "CCSD(T)": -1.955, "ZBL": 4.397, "Kr–C": 1.32, "Molière": 1.32}], "closest_approach": {"about": "The turning point of a head-on collision with that energy in the centre-of-mass frame, by interpolating each method's energies.", "values": [{"energy_eV": 1, "distance_Å": {"r²SCAN": 1.813, "LDA": 1.751, "PBE0": 1.843, "ωB97M-V": 1.859, "Hartree–Fock": 2.033, "MP2": 1.814, "CCSD(T)": 1.846, "ZBL": 2.765, "Kr–C": 2.271, "Molière": 2.266}, "formulas'_errors_in_%_of_r²SCAN's_distance": {"ZBL": 52.5, "Kr–C": 25.2, "Molière": 25.0}, "of_the_methods_but_Hartree–Fock": {"spread_in_%_of_r²SCAN's_distance": 6.0, "against_ZBL": "all stop the atoms closer together"}}, {"energy_eV": 3, "distance_Å": {"r²SCAN": 1.73, "LDA": 1.684, "PBE0": 1.753, "ωB97M-V": 1.766, "Hartree–Fock": 1.896, "MP2": 1.733, "CCSD(T)": 1.756, "ZBL": 2.341, "Kr–C": 1.992, "Molière": 2.006}, "formulas'_errors_in_%_of_r²SCAN's_distance": {"ZBL": 35.4, "Kr–C": 15.2, "Molière": 16.0}, "of_the_methods_but_Hartree–Fock": {"spread_in_%_of_r²SCAN's_distance": 4.8, "against_ZBL": "all stop the atoms closer together"}}, {"energy_eV": 10, "distance_Å": {"r²SCAN": 1.569, "LDA": 1.541, "PBE0": 1.582, "ωB97M-V": 1.59, "Hartree–Fock": 1.656, "MP2": 1.572, "CCSD(T)": 1.585, "ZBL": 1.911, "Kr–C": 1.693, "Molière": 1.725}, "formulas'_errors_in_%_of_r²SCAN's_distance": {"ZBL": 21.8, "Kr–C": 7.9, "Molière": 10.0}, "of_the_methods_but_Hartree–Fock": {"spread_in_%_of_r²SCAN's_distance": 3.2, "against_ZBL": "all stop the atoms closer together"}}, {"energy_eV": 30, "distance_Å": {"r²SCAN": 1.362, "LDA": 1.348, "PBE0": 1.369, "ωB97M-V": 1.373, "Hartree–Fock": 1.409, "MP2": 1.362, "CCSD(T)": 1.371, "ZBL": 1.558, "Kr–C": 1.427, "Molière": 1.474}, "formulas'_errors_in_%_of_r²SCAN's_distance": {"ZBL": 14.4, "Kr–C": 4.8, "Molière": 8.2}, "of_the_methods_but_Hartree–Fock": {"spread_in_%_of_r²SCAN's_distance": 1.8, "against_ZBL": "all stop the atoms closer together"}}, {"energy_eV": 100, "distance_Å": {"r²SCAN": 1.107, "LDA": 1.101, "PBE0": 1.108, "ωB97M-V": 1.11, "Hartree–Fock": 1.121, "MP2": 1.108, "CCSD(T)": 1.11, "ZBL": 1.221, "Kr–C": 1.147, "Molière": 1.207}, "formulas'_errors_in_%_of_r²SCAN's_distance": {"ZBL": 10.3, "Kr–C": 3.6, "Molière": 9.0}, "of_the_methods_but_Hartree–Fock": {"spread_in_%_of_r²SCAN's_distance": 0.8, "against_ZBL": "all stop the atoms closer together"}}, {"energy_eV": 300, "distance_Å": {"r²SCAN": 0.877, "LDA": 0.875, "PBE0": 0.877, "ωB97M-V": 0.878, "Hartree–Fock": 0.88, "ZBL": 0.953, "Kr–C": 0.906, "Molière": 0.971}, "formulas'_errors_in_%_of_r²SCAN's_distance": {"ZBL": 8.7, "Kr–C": 3.3, "Molière": 10.8}, "of_the_methods_but_Hartree–Fock": {"spread_in_%_of_r²SCAN's_distance": 0.3, "against_ZBL": "all stop the atoms closer together"}}, {"energy_eV": 1000, "distance_Å": {"r²SCAN": 0.657, "LDA": 0.656, "PBE0": 0.657, "ωB97M-V": 0.657, "Hartree–Fock": 0.658, "ZBL": 0.699, "Kr–C": 0.669, "Molière": 0.728}, "formulas'_errors_in_%_of_r²SCAN's_distance": {"ZBL": 6.3, "Kr–C": 1.7, "Molière": 10.7}, "of_the_methods_but_Hartree–Fock": {"spread_in_%_of_r²SCAN's_distance": 0.2, "against_ZBL": "all stop the atoms closer together"}}, {"energy_eV": 3000, "distance_Å": {"r²SCAN": 0.4829, "LDA": 0.4824, "PBE0": 0.4828, "ωB97M-V": 0.4829, "Hartree–Fock": 0.483, "ZBL": 0.503, "Kr–C": 0.4839, "Molière": 0.524}, "formulas'_errors_in_%_of_r²SCAN's_distance": {"ZBL": 4.1, "Kr–C": 0.2, "Molière": 8.4}, "of_the_methods_but_Hartree–Fock": {"spread_in_%_of_r²SCAN's_distance": 0.1, "against_ZBL": "all stop the atoms closer together"}}]}, "momentum_transfer_cross_section": {"about": "The classical scattering integral of 1 − cos θ over the impact area, at that energy in the centre-of-mass frame, by our own quadrature. A calculated curve counts only where it's positive, so the pair's attraction is left out. The nuclear stopping is the energy that the moving atom loses to one at rest, integrated over the impact area, and so is that area times half its loss in a head-on collision. It's for the elements' mean masses, and leaves out electronic stopping.", "values": [{"energy_eV": 100, "area_Å²": {"r²SCAN": 4.42, "LDA": 4.37, "PBE0": 4.44, "ωB97M-V": 4.45, "Hartree–Fock": 4.58, "MP2": 4.42, "CCSD(T)": 4.45, "ZBL": 5.41, "Kr–C": 4.72, "Molière": 5.15}, "formulas'_errors_in_%_of_r²SCAN's_area": {"ZBL": 22.4, "Kr–C": 6.6, "Molière": 16.5}, "nuclear_stopping": {"Ni on Au": {"energy_in_the_laboratory_eV": 130, "eV_Å²": {"r²SCAN": 203.0, "ZBL": 248.0}}, "Au on Ni": {"energy_in_the_laboratory_eV": 436, "eV_Å²": {"r²SCAN": 681.0, "ZBL": 834.0}}}}, {"energy_eV": 300, "area_Å²": {"r²SCAN": 2.85, "LDA": 2.83, "PBE0": 2.85, "ωB97M-V": 2.85, "Hartree–Fock": 2.87, "ZBL": 3.36, "Kr–C": 3.03, "Molière": 3.43}, "formulas'_errors_in_%_of_r²SCAN's_area": {"ZBL": 18.2, "Kr–C": 6.4, "Molière": 20.6}, "nuclear_stopping": {"Ni on Au": {"energy_in_the_laboratory_eV": 389, "eV_Å²": {"r²SCAN": 392.0, "ZBL": 463.0}}, "Au on Ni": {"energy_in_the_laboratory_eV": 1307, "eV_Å²": {"r²SCAN": 1320.0, "ZBL": 1560.0}}}}, {"energy_eV": 1000, "area_Å²": {"r²SCAN": 1.63, "LDA": 1.62, "PBE0": 1.63, "ωB97M-V": 1.63, "Hartree–Fock": 1.63, "ZBL": 1.87, "Kr–C": 1.71, "Molière": 2.01}, "formulas'_errors_in_%_of_r²SCAN's_area": {"ZBL": 14.9, "Kr–C": 5.1, "Molière": 23.5}, "nuclear_stopping": {"Ni on Au": {"energy_in_the_laboratory_eV": 1298, "eV_Å²": {"r²SCAN": 747.0, "ZBL": 858.0}}, "Au on Ni": {"energy_in_the_laboratory_eV": 4356, "eV_Å²": {"r²SCAN": 2510.0, "ZBL": 2880.0}}}}, {"energy_eV": 3000, "area_Å²": {"r²SCAN": 0.917, "LDA": 0.916, "PBE0": 0.917, "ωB97M-V": 0.918, "Hartree–Fock": 0.917, "ZBL": 1.01, "Kr–C": 0.93, "Molière": 1.1}, "formulas'_errors_in_%_of_r²SCAN's_area": {"ZBL": 9.9, "Kr–C": 1.4, "Molière": 20.1}, "nuclear_stopping": {"Ni on Au": {"energy_in_the_laboratory_eV": 3894, "eV_Å²": {"r²SCAN": 1260.0, "ZBL": 1390.0}}, "Au on Ni": {"energy_in_the_laboratory_eV": 13068, "eV_Å²": {"r²SCAN": 4240.0, "ZBL": 4660.0}}}}]}, "electronic_states": {"about": "In r²SCAN. The screening is the energy as a share of the bare nuclei's repulsion. The spin is the excess of electrons with one spin over those with the other, or 2S. Where S² is well over S(S + 1), the determinant mixes several spin states, and its spin needn't be the true ground state's. Other methods' spins are given where their lowest configuration's differs. A dipole is positive if the second atom's end is. The next configuration's energy is over the lowest's, and is given only where one that was run lies within 1 eV. It has to differ in its numbers of σ, π, δ or φ electrons, or of doubly filled orbitals.", "values": [{"distance_Å": 0.35, "screening": 0.0857, "electrons": "38 σ, 45 π, 20 δ, 4 φ", "spin": 1, "S²": 0.75, "highest_filled_level_eV": -1.78, "dipole_D": -2.14, "next_configuration_eV": 0.16, "starts_tried": 7}, {"distance_Å": 0.4, "screening": 0.0665, "electrons": "39 σ, 44 π, 20 δ, 4 φ", "spin": 1, "S²": 0.75, "highest_filled_level_eV": -2.17, "dipole_D": -1.3, "next_configuration_eV": 0.08, "starts_tried": 8}, {"distance_Å": 0.45, "screening": 0.0526, "electrons": "39 σ, 44 π, 20 δ, 4 φ", "spin": 1, "S²": 0.76, "highest_filled_level_eV": -2.71, "dipole_D": 0.08, "next_configuration_eV": 0.75, "starts_tried": 6}, {"distance_Å": 0.5, "screening": 0.0421, "electrons": "39 σ, 44 π, 20 δ, 4 φ", "spin": 1, "S²": 0.76, "highest_filled_level_eV": -4.24, "dipole_D": 1.28, "starts_tried": 6}, {"distance_Å": 0.6, "screening": 0.0268, "electrons": "39 σ, 44 π, 20 δ, 4 φ", "spin": 1, "S²": 0.76, "highest_filled_level_eV": -5.74, "dipole_D": 1.38, "starts_tried": 7}, {"distance_Å": 0.7, "screening": 0.017, "electrons": "39 σ, 44 π, 20 δ, 4 φ", "spin": 1, "S²": 0.76, "highest_filled_level_eV": -5.39, "dipole_D": 2.07, "starts_tried": 7}, {"distance_Å": 0.8, "screening": 0.0112, "electrons": "39 σ, 44 π, 20 δ, 4 φ", "spin": 1, "S²": 0.77, "highest_filled_level_eV": -5.2, "dipole_D": 2.43, "starts_tried": 9}, {"distance_Å": 0.9, "screening": 0.00755, "electrons": "39 σ, 44 π, 20 δ, 4 φ", "spin": 1, "S²": 0.77, "highest_filled_level_eV": -4.97, "dipole_D": 2.69, "starts_tried": 13}, {"distance_Å": 1.0, "screening": 0.00518, "electrons": "39 σ, 44 π, 20 δ, 4 φ", "spin": 1, "S²": 0.78, "highest_filled_level_eV": -4.69, "dipole_D": 2.77, "starts_tried": 13}, {"distance_Å": 1.1, "screening": 0.00356, "electrons": "39 σ, 44 π, 20 δ, 4 φ", "spin": 1, "S²": 0.81, "highest_filled_level_eV": -4.47, "dipole_D": 2.34, "next_configuration_eV": 0.89, "starts_tried": 14}, {"distance_Å": 1.2, "screening": 0.00244, "electrons": "39 σ, 44 π, 20 δ, 4 φ", "spin": 1, "S²": 0.83, "highest_filled_level_eV": -4.39, "dipole_D": 1.57, "next_configuration_eV": 0.92, "starts_tried": 14}, {"distance_Å": 1.3, "screening": 0.00165, "electrons": "39 σ, 44 π, 20 δ, 4 φ", "spin": 1, "S²": 0.78, "highest_filled_level_eV": -4.26, "dipole_D": 0.72, "next_configuration_eV": 0.48, "starts_tried": 14}, {"distance_Å": 1.4, "screening": 0.00109, "electrons": "39 σ, 44 π, 20 δ, 4 φ", "spin": 1, "S²": 0.76, "highest_filled_level_eV": -4.07, "dipole_D": 0.0, "spin_in_other_methods": {"Hartree–Fock": 3}, "next_configuration_eV": 0.21, "starts_tried": 19}, {"distance_Å": 1.5, "screening": 0.000697, "electrons": "39 σ, 44 π, 20 δ, 4 φ", "spin": 1, "S²": 0.76, "highest_filled_level_eV": -3.98, "dipole_D": -0.52, "spin_in_other_methods": {"Hartree–Fock": 3}, "next_configuration_eV": 0.06, "starts_tried": 17}, {"distance_Å": 1.6, "screening": 0.000414, "electrons": "40 σ, 43 π, 20 δ, 4 φ", "spin": 1, "S²": 0.79, "highest_filled_level_eV": -4.07, "dipole_D": -0.71, "spin_in_other_methods": {"Hartree–Fock": 3}, "next_configuration_eV": 0.01, "starts_tried": 18}, {"distance_Å": 1.8, "screening": 7.13e-05, "electrons": "40 σ, 43 π, 20 δ, 4 φ", "spin": 1, "S²": 0.84, "highest_filled_level_eV": -4.04, "dipole_D": -1.09, "spin_in_other_methods": {"Hartree–Fock": 3}, "next_configuration_eV": 0.05, "starts_tried": 20}, {"distance_Å": 2.0, "screening": -9.1e-05, "electrons": "40 σ, 43 π, 20 δ, 4 φ", "spin": 1, "S²": 0.88, "highest_filled_level_eV": -4.09, "dipole_D": -1.42, "spin_in_other_methods": {"Hartree–Fock": 3}, "next_configuration_eV": 0.02, "starts_tried": 23}, {"distance_Å": 2.2, "screening": -0.000163, "electrons": "40 σ, 44 π, 19 δ, 4 φ", "spin": 1, "S²": 0.92, "highest_filled_level_eV": -4.51, "dipole_D": -1.63, "spin_in_other_methods": {"Hartree–Fock": 3}, "next_configuration_eV": 0.06, "starts_tried": 23}]}, "convergence_with_the_basis": [{"distance_Å": 0.5, "r²SCAN_eV": {"double_zeta": 2729.3, "triple_zeta": 2684.0, "quadruple_zeta": 2680.1}, "triple_over_quadruple_in_%": 0.1}, {"distance_Å": 0.9, "r²SCAN_eV": {"double_zeta": 272.7, "triple_zeta": 267.3, "quadruple_zeta": 266.3}, "triple_over_quadruple_in_%": 0.4}, {"distance_Å": 1.4, "r²SCAN_eV": {"double_zeta": 25.47, "triple_zeta": 24.89, "quadruple_zeta": 24.82}, "triple_over_quadruple_in_%": 0.3}, {"distance_Å": 1.8, "r²SCAN_eV": {"double_zeta": 1.407, "triple_zeta": 1.261, "quadruple_zeta": 1.259}, "triple_over_quadruple_in_%": 0.2}], "against_VASP": {"about": "How close VASP's PAW files can come. These are other runs than those above: r²SCAN without spin and with Fermi smearing of 0.3 eV, for the pair and its atoms, so that both codes treat spin and occupations alike. The values are free energies. VASP had its PBE-made files, a cubic box of 11 Å and the stated cutoff. Its error is against PySCF with all electrons, and includes those of its frozen cores, its overlapping spheres, its cutoff and its box, and that of PySCF's basis. The box's reached 3.5% in tests with Cs, at 3 eV. VASP's error is given as a percentage only where the all-electron repulsion is over 3 eV. A null is a run that didn't converge or finish, as VASP's may not where its spheres overlap far.", "values": [{"distance_Å": 1.0, "all_electrons_eV": 164.7, "VASP_eV": {"Ni and Au at 400 eV": 57.95, "Ni_pv and Au at 400 eV": 91.04, "Ni_sv_GW and Au_sv_GW at 900 eV": 190.9}, "error_in_%": {"Ni and Au at 400 eV": -64.8, "Ni_pv and Au at 400 eV": -44.7, "Ni_sv_GW and Au_sv_GW at 900 eV": 16.0}}, {"distance_Å": 1.1, "all_electrons_eV": 102.9, "VASP_eV": {"Ni and Au at 400 eV": 38.42, "Ni_pv and Au at 400 eV": 57.27, "Ni_sv_GW and Au_sv_GW at 900 eV": 115.9}, "error_in_%": {"Ni and Au at 400 eV": -62.7, "Ni_pv and Au at 400 eV": -44.3, "Ni_sv_GW and Au_sv_GW at 900 eV": 12.6}}, {"distance_Å": 1.2, "all_electrons_eV": 64.49, "VASP_eV": {"Ni and Au at 400 eV": 27.66, "Ni_pv and Au at 400 eV": 38.94, "Ni_sv_GW and Au_sv_GW at 900 eV": 71.28}, "error_in_%": {"Ni and Au at 400 eV": -57.1, "Ni_pv and Au at 400 eV": -39.6, "Ni_sv_GW and Au_sv_GW at 900 eV": 10.5}}, {"distance_Å": 1.3, "all_electrons_eV": 40.08, "VASP_eV": {"Ni and Au at 400 eV": 20.68, "Ni_pv and Au at 400 eV": 27.75, "Ni_sv_GW and Au_sv_GW at 900 eV": 43.41}, "error_in_%": {"Ni and Au at 400 eV": -48.4, "Ni_pv and Au at 400 eV": -30.8, "Ni_sv_GW and Au_sv_GW at 900 eV": 8.3}}, {"distance_Å": 1.4, "all_electrons_eV": 24.41, "VASP_eV": {"Ni and Au at 400 eV": 15.17, "Ni_pv and Au at 400 eV": 19.64, "Ni_sv_GW and Au_sv_GW at 900 eV": 25.9}, "error_in_%": {"Ni and Au at 400 eV": -37.9, "Ni_pv and Au at 400 eV": -19.5, "Ni_sv_GW and Au_sv_GW at 900 eV": 6.1}}, {"distance_Å": 1.5, "all_electrons_eV": 14.29, "VASP_eV": {"Ni and Au at 400 eV": 10.39, "Ni_pv and Au at 400 eV": 13.09, "Ni_sv_GW and Au_sv_GW at 900 eV": 14.97}, "error_in_%": {"Ni and Au at 400 eV": -27.3, "Ni_pv and Au at 400 eV": -8.4, "Ni_sv_GW and Au_sv_GW at 900 eV": 4.7}}, {"distance_Å": 1.6, "all_electrons_eV": 7.757, "VASP_eV": {"Ni and Au at 400 eV": 6.33, "Ni_pv and Au at 400 eV": 7.805, "Ni_sv_GW and Au_sv_GW at 900 eV": 8.08}, "error_in_%": {"Ni and Au at 400 eV": -18.4, "Ni_pv and Au at 400 eV": 0.6, "Ni_sv_GW and Au_sv_GW at 900 eV": 4.2}}, {"distance_Å": 1.8, "all_electrons_eV": 0.861, "VASP_eV": {"Ni and Au at 400 eV": 0.773, "Ni_pv and Au at 400 eV": 1.041, "Ni_sv_GW and Au_sv_GW at 900 eV": 0.952}}, {"distance_Å": 2.0, "all_electrons_eV": -1.805, "VASP_eV": {"Ni and Au at 400 eV": -1.773, "Ni_pv and Au at 400 eV": -1.749, "Ni_sv_GW and Au_sv_GW at 900 eV": -1.763}}, {"distance_Å": 2.2, "all_electrons_eV": -2.616, "VASP_eV": {"Ni and Au at 400 eV": -2.577, "Ni_pv and Au at 400 eV": -2.583, "Ni_sv_GW and Au_sv_GW at 900 eV": -2.582}}, {"distance_Å": 2.4, "all_electrons_eV": -2.639, "VASP_eV": {"Ni and Au at 400 eV": -2.603, "Ni_pv and Au at 400 eV": -2.61, "Ni_sv_GW and Au_sv_GW at 900 eV": -2.608}}]}, "notes_on_the_results": {"doubts": ["The free Ni atom was run several times, for different pairs, and ended in determinants within 0.001 eV of each other, which differ in how its open shell is filled. Their highest filled levels run from -5.02 to -4.99 eV, so that level is unsure by 0.6%."]}, "run_times": ["a free atom's levels in PySCF, in r²SCAN and then Hartree–Fock, to choose its frozen core, 2 runs (1 atoms): 14 to 28 s each on 16 vCPUs (AMD EPYC).", "all-electron runs of a free atom in PySCF: a search of its configurations in r²SCAN, and then LDA, PBE0, ωB97M-V, Hartree–Fock, MP2 and CCSD(T), 2 runs (1 atoms): 80 to 216 s each on 16 vCPUs (AMD EPYC).", "all-electron runs of the pair at each distance in PySCF: a search of its configurations in r²SCAN, and then LDA, PBE0, ωB97M-V, Hartree–Fock, MP2 and CCSD(T) (2 atoms): 6,902 s on 32 vCPUs (Intel Xeon).", "a search of the pair's configurations, in all-electron Hartree–Fock in PySCF (2 atoms): 2,738 s on 32 vCPUs (AMD EPYC).", "all-electron runs of a free atom in PySCF, from each high-spin filling of its s and d orbitals: r²SCAN, LDA, PBE0, ωB97M-V, Hartree–Fock, MP2 and CCSD(T), 2 runs (1 atoms): 100 to 109 s each on 16 vCPUs (AMD EPYC).", "all-electron r²SCAN single points without spin in PySCF, of the pair and its atoms (2 atoms): 335 s on 16 vCPUs (AMD EPYC)."]}